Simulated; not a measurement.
{"formula": "Li2IrIn", "space_group": "F-43m", "property": "phonon-limited electrical resistivity", "method": {"name": "Harmonic phonons and their coupling to the electrons by linear response in r²SCAN, without spin–orbit coupling, and then the Boltzmann equation, whose result our own script scales to the converged plasma energy", "program": "dft", "known_error": "In our tests it gave 0.35 to 1.6 times the measured resistivities of 37 compounds, and typically 0.85 times."}, "notes": ["The mesh of phonons stands for a supercell 13 Å wide. The electrons' smearing of 0.4 eV, with which the phonons were calculated, can hide a weak charge-density wave. For the sums over the Fermi surface, the phonons and their coupling were interpolated onto a much denser mesh.", "The wire is a square one along an edge of the cubic cell, whose walls scatter every electron diffusely. Wires in other directions may differ: in our two tests on cubic metals, they gave up to 7% more in NiAl, and about twice as much in ReO₃.", "Spin–orbit coupling is left out, which may matter with Ir.", "In our tests on 20 superconductors, λ in r²SCAN was typically 1.5 times the value inferred from experiment."], "caution": "Some of these results are doubtful; see the notes after them.", "values": {"resistivity_300K_microohm_cm": 7.7, "resistivity_rise_300K_percent_per_K": 0.37, "resistivity_77K_microohm_cm": 1.4, "resistivity_of_8nm_wire_along_best_of_three_axes_300K_microohm_cm": 25, "current_weighted_mean_free_path_300K_nm": 16, "drude_lifetime_300K_fs": 17, "electronic_thermal_conductivity_by_wiedemann_franz_300K_W_per_m_K": 95, "plasma_energy_eV": 6.2, "root_mean_square_fermi_speed_1e6_m_per_s": 0.87, "states_of_both_spins_at_fermi_level_per_eV_per_atom": 0.29, "electron_phonon_coupling_lambda": 0.27, "transport_electron_phonon_coupling": 0.26, "phonon_energy_below_which_half_of_the_transport_coupling_lies_meV": 9.0, "phonon_energy_below_which_half_of_the_resistivity_at_77K_lies_meV": 7.0}, "structure": {"cell": {"a": 6.262}, "sites": [["Li", "4a", 0, 0, 0], ["Li", "4c", 0.25, 0.25, 0.25], ["Ir", "4b", 0.5, 0.5, 0.5], ["In", "4d", 0.75, 0.75, 0.75]], "relaxed_in": "r²SCAN", "starting_structure": "a calculated one from the Materials Project"}, "ground_state": {"method": "r²SCAN", "program": "dft", "energy_above_hull_meV_per_atom": 35, "magnetic_order": "none"}, "notes_on_the_results": {"notes": ["In μΩ cm, the resistivity is 1207 times the transport coupling, λ_tr, over the square of the plasma energy in eV, times 0.95 for how fully 300 K excites the phonons, and times 0.98 for the rest: the current favours the states that scatter least, and the bands change within kT of the Fermi level. The rise with temperature and the value at 77 K are by Ziman's formula, which at 77 K lay 10 to 80% above the full Boltzmann equation in our tests.", "The mean free path isn't scaled to the converged plasma energy, and its convergence with the mesh for the Fermi surface wasn't checked. With an eighth of the points on the mesh for the Fermi surface, the resistivity comes out within 1%, and the wire's differs by under 1%. The full mesh's density of states is within 3% of the converged one. The phonons' own mesh wasn't refined. The phonons were calculated directly at none of the wavevectors that would double the primitive cell, so an instability there could be missed."]}, "run_times": {"this_property": ["r²SCAN single point (4 atoms, 5×5×5 k-mesh): 5 s on 4 vCPUs (Intel Xeon).", "r²SCAN relaxation, 2 runs (4 atoms, 4 steps): 6 s (9×9×9 k-mesh) and 11 s (15×15×15 k-mesh) on 4 vCPUs (Intel Xeon).", "r²SCAN DFPT electron–phonon coupling with its ground state, Boltzmann resistivity and Eliashberg equations (4 atoms, 9×9×9 k-mesh, 3×3×3 q-mesh, 22×22×22 fine k- and q-mesh): 8.2 min on 16 vCPUs (Intel Xeon).", "Together these used 2.2 vCPU-hours."]}}